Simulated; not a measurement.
{"formula": "La4CuNiO8", "space_group": "C2/m", "property": "magnetic ground state among collinear orders", "method": {"name": "r²SCAN+U (U = 2.4 eV on Ni)", "program": "dft", "known_error": "On oxides and halides with a U in our tests, it told rightly whether a magnet has a net moment or is an antiferromagnet in 158 of 184, missed measured ordered moments by 0.3 μB on average, and gave an order to 10 of 11 that really have none. Its competing phases and elements may have used any of our builds. Put on one zero, their energies agreed within 0.13 meV per atom in nine of ten, but about one magnetic run in fifty ended in another state."}, "notes": ["The moments are spins alone, and a site's is that within a sphere whose radius is about 0.4 of its atom's shortest bond.", "A label such as O4 counts that element's sites, in the structure's order.", "r²SCAN binds monovalent Cu in oxides too weakly against divalent Cu and the metal, by about 0.1 eV for each Cu atom in our test against measurement. So it makes Cu₂O unstable against CuO and Cu, though the real one is stable."], "caution": "Some of these results are doubtful; see the notes after them.", "structure": {"cell": {"a": 13.395, "b": 3.844, "c": 7.674, "beta": 106.21}, "sites": [["La", "4i", 0.359, 0, 0.6822], ["La", "4i", 0.3663, 0, 0.1873], ["Cu", "2a", 0, 0, 0], ["Ni", "2c", 0, 0, 0.5], ["O", "2b", 0, 0.5, 0], ["O", "2d", 0, 0.5, 0.5], ["O", "4i", 0.0068, 0, 0.758], ["O", "4i", 0.1735, 0, 0.5747], ["O", "4i", 0.189, 0, 0.1168]], "relaxed_in": "r²SCAN+U (U = 2.4 eV on Ni)", "starting_structure": "a calculated one from the Alexandria database"}, "values": {"magnetic_order": "antiferromagnetic", "kind_of_order_is_decided_in_this_method": true, "net_moment_μB_per_formula_unit": 0.0, "site_moments_μB": {"Cu": [0.53, -0.53], "Ni": [1.57, -1.57], "O4": [0.05, -0.05]}, "list_of_orders": [{"order": "the ground state's order (spins opposed in all of the Cu–Ni pairs at 3.84 Å, all of the Cu–Cu pairs at 3.85 Å, all of the Ni–Ni pairs at 3.85 Å and half of the Cu–Cu pairs at 6.96 Å)", "energy_meV_per_magnetic_atom": -109}, {"order": "spins opposed in half of the Cu–Ni pairs at 3.84 Å, all of the Cu–Cu pairs at 3.85 Å, all of the Ni–Ni pairs at 3.85 Å and half of the Cu–Cu pairs at 6.96 Å", "energy_meV_per_magnetic_atom": -69}, {"order": "spins opposed in none of the Cu–Ni pairs at 3.84 Å, all of the Cu–Cu pairs at 3.85 Å, all of the Ni–Ni pairs at 3.85 Å and half of the Cu–Cu pairs at 6.96 Å", "energy_meV_per_magnetic_atom": -21}, {"order": "Cu opposed to Ni (spins opposed in all of the Cu–Ni pairs at 3.84 Å, none of the Cu–Cu pairs at 3.85 Å, none of the Ni–Ni pairs at 3.85 Å and none of the Cu–Cu pairs at 6.96 Å)", "energy_meV_per_magnetic_atom": 0}]}, "ground_state": {"method": "r²SCAN+U", "program": "dft", "energy_above_hull_meV_per_atom": 27}, "notes_on_the_results": {"notes": ["By their coarse meshes of k-points, the list's energies can be several meV off.", "Spins are opposed in all of the Cu–Ni pairs at 3.84 Å and in all of the Cu–Cu pairs at 3.84 Å. The pairs that O bridges at over 140° are Cu–O–Ni at 3.84 Å (175°), all opposed; Cu–O–Cu at 3.84 Å (180°), all opposed; and Ni–O–Ni at 3.84 Å (180°), all opposed.", "This is the lowest state found from ten collinear starts. The list's distances and energies, per Cu or Ni atom, are from rougher runs with fewer k-points, on the structure relaxed from parallel spins. With the two compared states relaxed and with the full k-points, this state lies 97 meV per Cu or Ni atom below the state that parallel spins led to. Some spins of a parallel start turned over by themselves, so there is no relaxed parallel state to compare with. The list leaves out further states, from −0.1 up.", "The crystal has moments on Cu, which has no U, and in our tests on such compounds the gap in r²SCAN+U was typically a third of HSE06's."]}}